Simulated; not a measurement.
{"title": "Dissociative adsorption, on bare Mo(110): Hf(NMe₂)₄ dissociates at its bond to NMe₂", "sort": "dissociative adsorption", "process": "Steps of this sort occur in chemical vapour and atomic layer deposition. These molecules and this surface are one of many combinations that were calculated for comparison, and need not be a working process.", "equation": "Hf(NMe₂)₄ → Hf(NMe₂)₃* + NMe₂*", "notation": "A star marks what is bound to the surface. NMe₂ is dimethylamido.", "surface": "bare Mo(110)", "molecules": ["Hf(NMe₂)₄, tetrakis(dimethylamido)hafnium (TDMAH)"], "series": [{"series": "on several surfaces: Hf(NMe₂)₄ dissociates at its bond to NMe₂", "what_changes": "the surface", "here": "bare Mo(110)"}, {"series": "on bare Mo(110): M(NMe₂)₄ dissociates at its bond to NMe₂", "what_changes": "the central atom M", "here": "Hf"}, {"series": "on bare Mo(110): HfL₄ dissociates at its bond to L", "what_changes": "the ligand L", "here": "NMe₂"}], "method": {"slab": "The slab was cut from the bulk crystal, with 4 atomic layers. The lowest 2 are held at the bulk's places. The cell has r²SCAN+rVV10's own lattice constants. For this record DFT relaxed all but the 32 held atoms of the slab's 64 (Mo₆₄), in a periodic cell of 10.89 by 10.89 Å at 109° (1.12 nm²) that is 25 Å high.", "dft": "Plane-wave PAW DFT in our DFT code, with a cutoff of 510 eV (around which the plane waves fade out), a 3×3 mesh of k-points centred on Γ, Gaussian smearing of 0.2 eV and a dipole correction. Each gas is one molecule in a box, at the same cutoff. Structures were converged on r²SCAN+rVV10's own forces, to 0.03 eV/Å unless a doubt says otherwise, by our optimiser, in which a learned potential only chooses the next point. Each energy is then a single point with a search for lower electronic states, magnetic ones included. The values in rev-vdW-DF2 and RPBE are such single points on r²SCAN+rVV10's structures, and not those methods' own minima or saddles. RPBE has no dispersion term, so can put a state that dispersion binds, as it does a large adsorbed molecule, far too high.", "search": "Paths were searched with the potential PET-MAD (PET-MAD-S 1.6, learned from r²SCAN without spin), with D3(BJ) added. From 6 choices of reacting atoms it relaxed 224 poses with the bonds half made, tried to climb from 34 of them to saddles, and drove the bonds from 20 other starts, and found 7 paths, repeats included. The choices were of these sorts: over one Mo atom; with the molecule's Hf brought to a Mo atom bonded to ten Mo, and its N to a Mo atom bonded to ten Mo; with only the ligand brought to a Mo atom bonded to ten Mo. A second learned potential made 188 further searches for saddles and relaxed 200 poses of the adsorbed gas. The path that is given began as the second potential's proposal. 8 of the lowest paths were then tried in DFT. The record gives one that runs downhill from the gas if there is one, and otherwise the lowest, preferring those without side reactions. Each saddle has a negative curvature in DFT, and was followed down on both sides. A lower path, or another reaction altogether, may exist. Any barrier between the gas and the path's start wasn't searched for in DFT.", "zero_point_terms": "They are harmonic, from the vibrations of 14 atoms at and around the reacting bonds, with all the others held. Each is for r²SCAN+rVV10's own states, and needn't suit a method whose value is between others. None is given for a value whose free molecule isn't wholly among those atoms.", "warnings": "The optimiser's points go through the program's interface for dynamics, which can warn of a trajectory's energy whenever the search jumps to an unrelated structure. A real change of electronic state at a given structure shows against its single point, and is then listed as a doubt."}, "known_errors": ["This sort of step missed our check against measurements. Against 10 barriers from the gas to the dissociation of H₂, CH₄ and NH₃ on elemental metals, derived from experiments, r²SCAN+rVV10 was off by 0.34 eV on average (55% of their mean size), and too low in 9. Of 24 differences over 0.3 eV between those cases, r²SCAN+rVV10 had the right sign in 24, and was off by 0.26 eV (35%) on average. Most of the references are for a rigid face, where ours relaxes. That of H₂ on Ru is on the way in from the gas, where ours is a later saddle. No precursor was checked.", "In 97 random steps of this kind, searched with one potential, a second search with twice the tries found a path more than 0.1 eV lower, or one with no barrier, in 16, where barriers averaged 0.9 eV. Three slower ones hadn't ended, and neither search can find a mechanism that wasn't among its routes.", "On our structures, mostly of non-metals, VASP's single points repeated 133 of r²SCAN+rVV10's barriers to 0.008 eV on average (1% of their mean size), and 159 reaction energies to 0.012 eV (1%). A finer k-mesh moved such values by under 0.01 eV on average (under 1%), and by 0.17 eV at most.", "Energies are electronic ones, extrapolated to no smearing, with no zero-point, thermal or entropy terms and no spin–orbit coupling. They hold for this slab and coverage, and the slab's size wasn't varied for this case."], "doubts": ["Some of these results are doubtful; see the notes after them."], "reacting_bonds": {"site_and_mechanism": "with only the ligand brought to a Mo atom bonded to ten Mo", "bonds_to_break": ["Hf65–N76"], "pairs_that_the_search_drew_together": ["N76–Mo52"]}, "outcome": "One saddle was found on the path.", "values": [{"quantity": "barrier, for a later part of the step", "definition": "The energy of the saddle less that of the adsorbed complex. The path itself starts 0.50 eV above the latter, and no barrier between those two was calculated.", "eV": {"r²SCAN+rVV10": 0.52, "rev-vdW-DF2": 0.5, "RPBE": 0.55}, "agreement": "The slab's 2 methods with dispersion span 0.02 eV, or 4% of r²SCAN+rVV10's value.", "zero_point_term_to_add_eV": {"r²SCAN+rVV10": -0.03}}, {"quantity": "saddle's energy from the gas, for a later part of the step", "definition": "The energy of the saddle less that of the reactants apart. It's negative where the saddle lies below the gas's level.", "eV": {"r²SCAN+rVV10": -3.2, "rev-vdW-DF2": -2.74, "RPBE": 0.47}, "agreement": "The slab's 2 methods with dispersion agree on the sign, and span 0.46 eV, or 14% of r²SCAN+rVV10's value. RPBE, without dispersion, has the opposite sign to r²SCAN+rVV10."}, {"quantity": "reverse barrier, for a part of the step", "definition": "The energy of the saddle less that of the path's end.", "eV": {"r²SCAN+rVV10": 0.64, "rev-vdW-DF2": 0.63, "RPBE": 0.64}, "agreement": "The slab's 2 methods with dispersion span 0.01 eV, or 2% of r²SCAN+rVV10's value.", "zero_point_term_to_add_eV": {"r²SCAN+rVV10": -0.02}}, {"quantity": "adsorption energy", "definition": "The energy of the adsorbed complex less that of the reactants apart. It's negative where the gas binds, before it reacts. Only places near the reacting sites were searched.", "eV": {"r²SCAN+rVV10": -3.72, "rev-vdW-DF2": -3.24, "RPBE": -0.08}, "agreement": "The slab's 2 methods with dispersion agree on the sign, and span 0.48 eV, or 13% of r²SCAN+rVV10's value. RPBE, without dispersion, has the same sign as r²SCAN+rVV10."}, {"quantity": "reaction energy", "definition": "The energy of the path's end less that of the reactants apart. It's negative where the step releases energy. The product is the minimum in which this path ends, and may not be the lowest.", "eV": {"r²SCAN+rVV10": -3.84, "rev-vdW-DF2": -3.37, "RPBE": -0.17}, "agreement": "The slab's 2 methods with dispersion agree on the sign, and span 0.47 eV, or 12% of r²SCAN+rVV10's value. RPBE, without dispersion, has the same sign as r²SCAN+rVV10."}], "notes": ["A separate search over sites and conformers found no product of this equation alone that lies more than 0.05 eV below this path's.", "No rate is given, since the barrier or the vibrations that were calculated don't support one."], "states": {"about": "All of these are r²SCAN+rVV10's, unless a key names another method. An atom's number is its place in the cell, and a bonded neighbour is any atom within about 1.3 times the sum of the covalent radii, which at a saddle can be a mere contact. Energies count from the surface before the step, with any arriving gas far away. An imaginary wavenumber is from DFT's curvature along a direction that the optimiser's model gave, so its size is a lower limit. Where a molecule has no bound empty level, its LUMO is a state of its box. A d band's centre is taken from 10 eV below the Fermi level to 5 eV above. The dipole is the whole cell's, and is positive where its positive end is on top.", "in_order": [{"state": "the surface before the step", "is": "a minimum", "bonded_neighbours_Å": {"Mo52": "10 Mo at 2.65 to 3.14"}, "bader_charges_e": {"Mo52": -0.07}, "work_function_eV": 4.74, "d_band_centres_from_the_fermi_level_eV": {"Mo52": -0.34}, "dipole_e_Å": 0.08}, {"state": "the arriving gas", "is": "a molecule of HfC₈H₂₄N₄", "lengths_Å": {"Hf65–N76": 2.03}, "bonded_neighbours_Å": {"Hf65": "N94 2.03, N67 2.03, N76 2.03, N85 2.04", "N76": "C75 1.44, C77 1.45, Hf65 2.03"}, "bader_charges_e": {"Hf65": 2.4, "N76": -1.27}, "homo_lumo_gap_eV": {"r²SCAN+rVV10": 4.44}}, {"state": "the adsorbed complex", "is": "a minimum off the path, the lowest that was found with the gas whole, which may lie at another site", "energy_eV": -3.72, "lengths_Å": {"Hf65–N76": 2.15, "Hf65–Mo51": 2.95, "Hf65–Mo52": 3.06}, "bonded_neighbours_Å": {"Mo51": "N94 2.30, 10 Mo at 2.72 to 3.18, Hf65 2.95", "Mo52": "N85 2.32, 10 Mo at 2.72 to 3.22, Hf65 3.06", "Hf65": "N67 2.07, N85 2.15, N76 2.15, N94 2.18, Mo51 2.95, Mo52 3.06, Mo63 3.06", "N76": "C75 1.46, C77 1.47, Hf65 2.15, Mo63 2.32"}, "bader_charges_e": {"Mo51": 0.07, "Mo52": 0.14, "Hf65": 2.2, "N76": -1.25, "sum over the atoms from the gas": -0.42}, "work_function_eV": 3.05, "dipole_e_Å": 1.1, "other_bonds_since_the_reactants": "Mo51–Hf65, Mo51–N94, Mo52–Hf65, Mo52–N85, Mo63–Hf65 and Mo63–N76 formed"}, {"state": "the path's start", "is": "a minimum", "energy_eV": -3.22, "lengths_Å": {"Hf65–N76": 2.47, "N76–Mo52": 2.17}, "other_bonds_since_the_reactants": "Mo49–Hf65, Mo52–Hf65, Mo60–H96, Mo61–Hf65, Mo61–N67, Mo64–Hf65 and Mo64–N94 formed"}, {"state": "the saddle", "is": "a saddle", "energy_eV": -3.2, "lengths_Å": {"Hf65–N76": 2.88, "N76–Mo52": 2.11}, "imaginary_wavenumber_per_cm": 41, "bonded_neighbours_Å": {"Mo52": "N76 2.11, 10 Mo at 2.67 to 3.25, Hf65 3.23", "Hf65": "N85 2.05, N94 2.15, N67 2.21, Mo49 2.84, Mo64 2.98, Mo61 3.10, Mo52 3.23", "N76": "C75 1.46, C77 1.46, Mo52 2.11"}, "bader_charges_e": {"Mo52": 0.31, "Hf65": 2.02, "N76": -1.19, "sum over the atoms from the gas": -0.52}, "work_function_eV": 3.12, "dipole_e_Å": 1.06, "other_bonds_since_the_reactants": "Mo49–Hf65, Mo60–H96, Mo61–Hf65, Mo61–N67, Mo64–Hf65 and Mo64–N94 formed"}, {"state": "the path's end", "is": "a minimum", "energy_eV": -3.84, "lengths_Å": {"Hf65–N76": 4.01, "N76–Mo52": 2.26}, "bonded_neighbours_Å": {"Mo52": "N76 2.26, 10 Mo at 2.65 to 3.25, Hf65 3.49", "Hf65": "N85 2.05, N94 2.13, N67 2.16, C95 2.76, Mo49 2.82, Mo61 2.98, Mo64 3.01, Mo52 3.49", "N76": "C75 1.47, C77 1.47, Mo56 2.18, Mo52 2.26"}, "bader_charges_e": {"Mo52": 0.23, "Hf65": 1.93, "N76": -1.17, "sum over the atoms from the gas": -0.62}, "work_function_eV": 3.02, "dipole_e_Å": 1.12, "other_bonds_since_the_reactants": "Mo49–Hf65, Mo52–Hf65, Mo56–N76, Mo61–Hf65, Mo61–N67, Mo64–Hf65 and Mo64–N94 formed"}]}, "structures": {"about": "Positions in Å of the reacting groups and the atoms that hold them, with the vacuum along +z. The slab is periodic in its plane, so two bonded atoms may be printed a cell apart. The minima and saddles are r²SCAN+rVV10's.", "the path's start": "Mo49 3.65 5.14 12.56; Mo52 4.54 2.63 12.77; Mo56 7.29 2.57 12.56; Mo60 -0.94 2.59 12.59; Mo61 0.96 5.19 12.77; Mo64 1.80 2.49 12.68; Hf65 2.81 3.99 15.05; C66 1.61 6.78 15.42; N67 1.06 5.49 14.97; C68 -0.20 5.37 15.74; H69 0.96 7.62 15.11; H70 1.70 6.81 16.51; H71 2.62 6.95 15.01; H72 0.00 5.16 16.80; H73 -0.85 4.59 15.34; H74 -0.76 6.31 15.68; C75 5.17 1.30 15.47; N76 4.87 2.63 14.92; C77 5.92 3.50 15.46; H78 5.08 1.29 16.57; H79 4.51 0.53 15.06; H80 6.21 1.02 15.23; H81 5.79 4.54 15.13; H82 6.93 3.17 15.12; H83 5.92 3.49 16.55; C84 4.39 5.88 17.15; N85 3.47 4.83 16.81; C86 2.76 4.33 17.96; H87 4.86 6.29 16.26; H88 5.19 5.54 17.83; H89 3.88 6.71 17.66; H90 2.03 3.56 17.68; H91 3.43 3.87 18.71; H92 2.19 5.13 18.48; C93 -0.02 2.23 15.21; N94 1.41 2.36 15.00; C95 2.01 1.29 15.81; H96 -0.59 2.98 14.62; H97 -0.38 1.21 14.97; H98 -0.32 2.44 16.25; H99 3.05 1.50 16.04; H100 1.48 1.20 16.77; H101 1.96 0.31 15.30", "the saddle": "Mo49 3.66 5.13 12.57; Mo52 4.56 2.62 12.80; Mo56 7.29 2.57 12.56; Mo60 -0.95 2.58 12.58; Mo61 0.95 5.20 12.75; Mo64 1.81 2.49 12.67; Hf65 2.71 4.07 15.03; C66 1.55 6.79 15.46; N67 1.02 5.49 14.99; C68 -0.23 5.31 15.76; H69 0.88 7.61 15.16; H70 1.64 6.80 16.56; H71 2.55 6.99 15.05; H72 -0.02 5.11 16.82; H73 -0.83 4.50 15.36; H74 -0.84 6.22 15.69; C75 5.33 1.10 15.34; N76 5.08 2.44 14.83; C77 6.05 3.32 15.49; H78 5.20 1.03 16.43; H79 4.64 0.36 14.89; H80 6.37 0.79 15.12; H81 5.91 4.36 15.19; H82 7.09 3.02 15.25; H83 5.94 3.26 16.59; C84 4.48 5.88 16.99; N85 3.58 4.78 16.75; C86 3.22 4.10 17.97; H87 4.74 6.38 16.06; H88 5.41 5.55 17.46; H89 4.03 6.63 17.66; H90 2.50 3.29 17.77; H91 4.09 3.64 18.46; H92 2.75 4.78 18.70; C93 0.03 2.12 15.25; N94 1.44 2.33 14.99; C95 2.14 1.29 15.76; H96 -0.61 2.83 14.67; H97 -0.27 1.09 15.03; H98 -0.24 2.32 16.30; H99 3.19 1.54 15.88; H100 1.70 1.20 16.76; H101 2.08 0.31 15.27", "the path's end": "Mo49 3.63 5.14 12.59; Mo52 4.55 2.66 12.75; Mo56 7.24 2.50 12.66; Mo60 -0.96 2.56 12.56; Mo61 0.89 5.20 12.69; Mo64 1.84 2.51 12.72; Hf65 2.50 4.32 15.04; C66 1.04 6.91 15.42; N67 0.73 5.56 14.94; C68 -0.51 5.16 15.60; H69 0.29 7.64 15.04; H70 1.00 6.96 16.51; H71 2.03 7.24 15.09; H72 -0.39 5.10 16.69; H73 -0.86 4.20 15.23; H74 -1.30 5.90 15.39; C75 6.08 1.25 15.26; N76 6.02 2.48 14.46; C77 6.30 3.59 15.39; H78 5.53 1.37 16.21; H79 5.60 0.39 14.76; H80 7.11 0.96 15.50; H81 6.24 4.56 14.89; H82 7.30 3.49 15.82; H83 5.56 3.62 16.20; C84 4.41 6.18 16.80; N85 3.48 5.08 16.67; C86 3.20 4.46 17.95; H87 4.62 6.62 15.82; H88 5.36 5.86 17.24; H89 4.00 6.98 17.45; H90 2.45 3.67 17.85; H91 4.10 4.00 18.39; H92 2.81 5.18 18.68; C93 0.37 1.84 15.52; N94 1.65 2.36 15.04; C95 2.72 1.65 15.74; H96 -0.47 2.29 14.99; H97 0.31 0.76 15.37; H98 0.24 2.05 16.60; H99 3.68 2.19 15.63; H100 2.50 1.55 16.81; H101 2.91 0.65 15.32"}, "notes_on_the_results": {"doubts": ["The path's start lies 0.50 eV above the adsorbed complex. No path up to it was converged, so a higher saddle may lie there. Or a much easier way may start from that complex.", "At the path's start Hf65–N76 lengthened by over a fifth already. No saddle was located for that, and one may lie higher."]}, "run_times": ["search for the step's paths with the learned potential PET-MAD and D3(BJ) (101 atoms): 5,313 s on 16 vCPUs (AMD EPYC).", "first guesses at the step's saddles with the learned potential PET-MAD and D3(BJ) (101 atoms): 634 s on 16 vCPUs (AMD EPYC).", "searches for saddles and their ends with a learned potential, and not DFT, 3 runs (101 atoms): 34 to 783 s each on one shared H100.", "turning groups about their bonds, with no energies: 3 s on 4 vCPUs (AMD EPYC).", "relaxations with a learned potential, and not DFT, 2 runs (101 atoms): 37 to 95 s each on one shared H100.", "checks of the proposed structures with the learned potential PET-MAD and D3(BJ), 2 runs (101 atoms): 23 to 164 s each on 8 vCPUs (AMD EPYC).", "r²SCAN+rVV10 relaxation in our DFT code, with the learned potential PET-MAD choosing the steps, 9 runs (64 to 101 atoms): 136 to 430 s each on 16 vCPUs (AMD EPYC).", "r²SCAN+rVV10 single point in our DFT code, with a search for lower electronic states, 12 runs (64 to 101 atoms): 494 to 985 s each on 16 vCPUs (AMD EPYC).", "r²SCAN+rVV10 relaxation of a molecule in our DFT code, with the learned potential PET-MAD choosing the steps (37 atoms): 147 s on 16 vCPUs (AMD EPYC).", "r²SCAN+rVV10 single point of a molecule in our DFT code, with a search for lower electronic states (37 atoms): 45 s on 16 vCPUs (AMD EPYC).", "r²SCAN+rVV10 search for saddles and their ends in our DFT code, with the learned potential PET-MAD choosing the steps (101 atoms): 5,190 s on 16 vCPUs (AMD EPYC).", "search for the lowest product with the learned potential PET-MAD and D3(BJ) (101 atoms): 802 s on 16 vCPUs (AMD EPYC).", "rev-vdW-DF2 single point of a molecule in our DFT code, with a search for lower electronic states (37 atoms): 27 s on 16 vCPUs (AMD EPYC).", "RPBE single point of a molecule in our DFT code, with a search for lower electronic states (37 atoms): 30 s on 16 vCPUs (Intel Xeon).", "rev-vdW-DF2 single point in our DFT code, with a search for lower electronic states (64 atoms): 246 s on 16 vCPUs (AMD EPYC).", "RPBE single point in our DFT code, with a search for lower electronic states (64 atoms): 235 s on 16 vCPUs (AMD EPYC).", "rev-vdW-DF2 single points on 3 structures in our DFT code, with a search for lower electronic states (101 atoms): 1,290 s on 16 vCPUs (AMD EPYC).", "RPBE single points on 3 structures in our DFT code, with a search for lower electronic states (101 atoms): 3,394 s on 16 vCPUs (Intel Xeon).", "r²SCAN+rVV10 force constants by finite differences in our DFT code, 5 runs (37 to 101 atoms): 239 to 4,098 s each on 16 vCPUs (AMD EPYC, Intel Xeon)."]}